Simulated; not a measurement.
{"material": "amorphous SiO₂/largely crystalline HfO₂ with an oxide layer of 75% Al and 25% Pb", "family": "dipole layers between amorphous silica and largely crystalline hafnia", "design": {"dopant": "Pb", "codopant": "Al", "share": 75}, "added_cations_1e14_per_cm2": {"Al": 5.44, "Pb": 1.81}, "method": "Learned potentials made this structure. NEP89 quenched the two films, and PET-MAD relaxed them, and then, with every mass set to 25 u, melted the middle of the stack at 5000 K, held it at 3200 K for 4.5 ps, cooled it to 1400 K in 9 ps and then to 100 K, and relaxed it. r²SCAN at 500 eV (PAW, Γ point, dipole correction) then relaxed it for up to 12 steps, towards 0.12 eV/Å. Atoms tagged 0 stayed where the potentials put them, and those tagged 2 moved as one body. The undoped stacks' and crystalline oxides' values were calculated beforehand in the DFT code, with the same PAW files. A threshold shift is the vacuum step of a blank, which is the same stack with a layer of HfO₂, less this stack's.", "check_against_measurements": "This method missed its check: for six elements, differences between mean shifts were 0.32 V off, where 0.25 was allowed and predicting no change gives 0.44. That supports a large change's direction, and not its size. The other quantities are unchecked. Measured with Al alone, in other stacks: +40 mV for each 10¹⁴/cm² (Suarez-Segovia et al., IEEE Electron Device Letters), and +0.12 V for 0.56 nm of its oxide (Zheng et al., IEEE Transactions on Electron Devices, 2022). No measured shift was compared for Pb.", "limits": "There is no silicon channel, gate metal or fixed charge, and the layer was put at the interface by hand. The potentials have no explicit long-range electrostatics. PET-MAD's energies favour large dipoles more than r²SCAN's do, so it probably exaggerates differences between layers. The slab's free faces can set its gap. The melt's height is fixed by an assumed volume for each oxide, which the added thickness mostly repeats.", "note": "This is one small glass. Its step scatters from glass to glass by 0.6 to 1.2 V, depending on the layer, so only the mean of many is a prediction. A state's shares are as the DFT code divides it among the atoms, and another division would give other shares.", "zero_of_the_shifts": "The blank only adds HfO₂ to HfO₂, which should shift nothing, yet its vacuum step lies 0.26 ± 0.05 V from that of the stack with no layer, for an unknown cause. So the zero of these shifts is unsure by about that much, and those from the blank were mostly more negative than the measured ones. This layer's mean shift is negative from the blank and positive from the stack with no layer, so the calculation doesn't show which way it moves a threshold.", "threshold_shift_of_all_cells_V": {"mean": -0.208, "standard_error": 0.081, "cells": 128, "mean_from_the_stack_with_no_layer": 0.057}, "r2SCAN": {"vacuum_step_hafnia_less_silica_eV": 0.748, "slab_gap_eV": 2.627, "highest_filled_state_shares": {"Si": 0.0, "O": 0.95, "Hf": 0.05, "Al": 0.0, "Pb": 0.0}, "lowest_empty_state_shares": {"Si": 0.08, "O": 0.43, "Hf": 0.0, "Al": 0.01, "Pb": 0.49}, "threshold_shift_V": -2.152, "largest_force_left_eV_per_angstrom": 0.111, "dopants": {"Al": {"effective_coordination_number": 4.03, "oxygen_bond_angstrom": 1.768, "share_of_its_oxygens_on_Si": 0.32, "share_of_its_oxygens_on_Hf": 0.64}, "Pb": {"effective_coordination_number": 3.11, "oxygen_bond_angstrom": 2.386, "share_of_its_oxygens_on_Si": 0.43, "share_of_its_oxygens_on_Hf": 0.29}}, "Si_O_Si_bridges": 43, "oxygens_on_one_Si": 9, "O_O_bonds": 0}, "structure_from_the_learned_potentials": {"cell_angstrom": [10.5, 10.5, 29.0], "elements": "Si O Si O O Si Si O Si O O O O Si O Si O O O O Si O Si O O Si Si Si O O O O Si O O Si O O O Si O O O Si O Si O O O O O O O Si Si O O O O O O O Si Si Si O Si O O Si O O O Hf O O O Hf Hf O Hf O O O O O O O O O O Hf O O O Hf O O O Hf O O O O O Hf O O O Hf O Hf O Hf Hf O Hf O O O O O Hf Hf O Hf Hf O O O Hf O Hf Hf O O Hf O O O Hf O Hf Hf O O Al Pb O O Pb O Al O Al O Al O Al O O O Al", "tags": "0000110001101111111110100001111010101101010011010100110011100000000011001221112122121221222111111121221122212212212212111222111122122112212221111111111111111111111", "positions_angstrom": [[4.75, 7.036, 8.798], [2.42, 5.132, 6.052], [0.911, 1.338, 6.317], [9.968, 1.146, 5.548], [8.613, 0.408, 11.991], [7.977, 6.292, 9.203], [4.015, 5.354, 6.43], [6.361, 6.863, 9.008], [9.177, 10.267, 5.981], [9.229, 7.361, 9.236], [6.632, 1.796, 12.733], [8.077, 5.046, 8.15], [2.229, 3.687, 13.284], [3.958, 1.239, 11.202], [8.051, 5.622, 10.749], [1.976, 9.435, 11.375], [2.4, 4.434, 10.662], [1.639, 8.888, 9.873], [4.558, 0.968, 9.702], [2.53, 0.426, 11.133], [1.305, 4.674, 9.56], [4.184, 5.686, 8.039], [4.126, 7.193, 11.863], [8.884, 2.545, 8.263], [4.571, 6.675, 5.642], [6.017, 2.934, 6.405], [1.333, 4.062, 6.646], [7.588, 1.619, 11.464], [2.867, 8.312, 12.175], [4.57, 0.438, 12.46], [5.531, 7.746, 12.454], [9.097, 10.41, 7.621], [9.536, 4.585, 14.626], [2.568, 8.235, 5.661], [4.019, 2.822, 11.593], [8.727, 3.839, 7.289], [0.476, 9.685, 11.999], [7.024, 1.133, 9.991], [7.56, 3.459, 6.2], [9.062, 4.448, 11.359], [10.188, 4.301, 6.652], [6.17, 9.97, 14.169], [1.618, 2.688, 5.811], [0.97, 7.788, 9.014], [1.378, 6.29, 9.245], [10.202, 0.605, 11.605], [4.386, 8.223, 7.738], [0.388, 1.838, 12.288], [6.209, 0.022, 7.656], [10.026, 0.702, 9.998], [0.701, 8.116, 7.479], [10.209, 9.089, 5.46], [10.357, 4.42, 10.302], [3.136, 4.145, 12.062], [6.171, 10.5, 6.026], [0.667, 1.459, 7.916], [8.367, 2.998, 11.199], [5.028, 1.7, 14.873], [4.091, 7.236, 10.239], [5.818, 1.536, 5.565], [7.659, 10.104, 5.451], [1.819, 3.884, 8.167], [4.148, 8.184, 6.115], [5.887, 1.155, 8.766], [1.2, 8.951, 6.175], [4.926, 4.071, 6.012], [9.696, 1.158, 8.507], [5.078, 9.391, 5.525], [9.254, 4.754, 12.954], [5.618, 0.87, 13.663], [1.77, 10.483, 6.186], [5.759, 2.565, 7.975], [6.444, 9.198, 17.779], [4.349, 2.498, 23.125], [0.348, 9.502, 21.537], [4.279, 4.304, 19.581], [4.288, 4.253, 15.576], [7.897, 7.907, 18.095], [7.015, 7.748, 22.022], [3.775, 9.488, 17.838], [4.351, 5.997, 23.124], [3.206, 0.749, 23.547], [9.529, 0.905, 19.921], [5.648, 7.747, 23.494], [0.998, 6.48, 17.708], [0.351, 6.0, 21.536], [5.599, 9.501, 21.538], [8.907, 9.756, 18.228], [0.396, 4.248, 23.491], [8.125, 2.498, 21.733], [8.127, 5.998, 21.731], [5.208, 2.616, 19.348], [6.151, 2.988, 17.446], [6.749, 7.759, 19.913], [5.495, 7.233, 15.173], [5.386, 5.966, 19.408], [0.937, 1.858, 17.684], [1.508, 0.773, 19.922], [8.455, 4.248, 23.544], [0.213, 5.93, 19.437], [5.596, 2.499, 21.538], [3.207, 7.749, 23.546], [4.2, 0.763, 19.674], [4.124, 6.3, 17.738], [0.346, 2.497, 21.534], [9.6, 2.497, 23.121], [3.204, 4.249, 23.549], [8.773, 2.116, 17.706], [5.646, 4.247, 23.494], [9.603, 9.497, 23.125], [6.739, 0.81, 19.718], [9.6, 5.997, 23.122], [0.399, 0.749, 23.494], [10.139, 1.527, 16.128], [1.764, 4.248, 22.021], [2.877, 9.499, 21.734], [2.692, 0.663, 18.294], [5.599, 5.998, 21.537], [8.055, 8.153, 13.875], [1.495, 7.738, 19.909], [1.31, 4.205, 19.912], [8.457, 0.75, 23.549], [4.351, 9.499, 23.123], [7.014, 0.748, 22.023], [9.173, 0.022, 15.462], [0.009, 9.482, 19.459], [4.068, 6.129, 15.812], [6.831, 4.108, 19.758], [2.874, 2.499, 21.736], [2.878, 5.997, 21.734], [7.769, 4.167, 17.709], [5.647, 0.75, 23.496], [1.763, 0.748, 22.019], [2.696, 7.786, 18.226], [4.19, 7.736, 19.689], [8.126, 9.499, 21.74], [1.766, 7.748, 22.02], [9.504, 4.372, 18.828], [8.457, 7.746, 23.548], [0.398, 7.75, 23.492], [7.013, 4.248, 22.02], [6.939, 6.01, 17.914], [5.307, 9.46, 19.37], [0.099, 2.575, 19.396], [9.178, 7.634, 16.468], [1.296, 9.485, 17.899], [9.213, 8.811, 15.115], [2.334, 9.496, 14.856], [2.435, 7.349, 15.955], [3.817, 2.136, 17.562], [8.041, 8.319, 11.658], [8.362, 4.442, 15.747], [0.492, 7.02, 16.031], [0.15, 5.634, 15.032], [1.122, 2.436, 13.747], [3.822, 5.655, 12.402], [6.257, 8.264, 14.069], [9.472, 7.59, 19.43], [8.201, 0.765, 18.767], [1.329, 1.166, 14.963], [10.209, 3.055, 14.701], [0.414, 8.437, 14.83], [4.803, 2.752, 16.237]]}, "structure_after_r2SCAN": {"cell_angstrom": [10.5, 10.5, 29.0], "elements": "Si O Si O O Si Si O Si O O O O Si O Si O O O O Si O Si O O Si Si Si O O O O Si O O Si O O O Si O O O Si O Si O O O O O O O Si Si O O O O O O O Si Si Si O Si O O Si O O O Hf O O O Hf Hf O Hf O O O O O O O O O O Hf O O O Hf O O O Hf O O O O O Hf O O O Hf O Hf O Hf Hf O Hf O O O O O Hf Hf O Hf Hf O O O Hf O Hf Hf O O Hf O O O Hf O Hf Hf O O Al Pb O O Pb O Al O Al O Al O Al O O O Al", "tags": "0000110001101111111110100001111010101101010011010100110011100000000011001221112122121221222111111121221122212212212212111222111122122112212221111111111111111111111", "positions_angstrom": [[4.75, 7.036, 8.798], [2.42, 5.132, 6.052], [0.911, 1.338, 6.317], [9.968, 1.146, 5.548], [8.616, 0.518, 11.986], [7.986, 6.31, 9.179], [4.015, 5.354, 6.43], [6.361, 6.863, 9.008], [9.177, 10.267, 5.981], [9.248, 7.374, 9.197], [6.608, 1.898, 12.676], [8.077, 5.046, 8.15], [2.216, 3.741, 13.22], [3.947, 1.259, 11.123], [8.036, 5.652, 10.694], [1.946, 9.478, 11.359], [2.416, 4.473, 10.629], [1.587, 8.919, 9.866], [4.511, 0.986, 9.612], [2.519, 0.456, 11.093], [1.311, 4.692, 9.538], [4.184, 5.686, 8.039], [4.1, 7.235, 11.806], [8.884, 2.545, 8.263], [4.571, 6.675, 5.642], [6.017, 2.934, 6.405], [1.333, 4.062, 6.646], [7.576, 1.689, 11.429], [2.845, 8.34, 12.123], [4.657, 0.404, 12.276], [5.52, 7.81, 12.292], [9.097, 10.41, 7.621], [9.543, 4.58, 14.452], [2.568, 8.235, 5.661], [4.012, 2.835, 11.539], [8.727, 3.839, 7.289], [0.462, 9.76, 11.986], [7.0, 1.111, 9.989], [7.56, 3.459, 6.2], [9.048, 4.476, 11.251], [10.188, 4.301, 6.652], [6.328, 9.97, 13.916], [1.618, 2.688, 5.811], [0.97, 7.788, 9.014], [1.4, 6.298, 9.205], [10.199, 0.668, 11.577], [4.386, 8.223, 7.738], [0.405, 1.961, 12.106], [6.209, 0.022, 7.656], [9.988, 0.641, 9.97], [0.701, 8.116, 7.479], [10.209, 9.089, 5.46], [10.346, 4.444, 10.207], [3.153, 4.175, 12.025], [6.171, 10.5, 6.026], [0.667, 1.459, 7.916], [8.327, 3.045, 11.049], [4.936, 1.555, 14.73], [4.025, 7.253, 10.187], [5.818, 1.536, 5.565], [7.659, 10.104, 5.451], [1.819, 3.884, 8.167], [4.148, 8.184, 6.115], [5.887, 1.155, 8.766], [1.2, 8.951, 6.175], [4.926, 4.071, 6.012], [9.696, 1.158, 8.507], [5.078, 9.391, 5.525], [9.271, 4.752, 12.809], [5.644, 0.843, 13.521], [1.77, 10.483, 6.186], [5.759, 2.565, 7.975], [6.486, 9.238, 17.402], [4.37, 2.518, 22.75], [0.37, 9.522, 21.162], [4.296, 4.334, 19.286], [4.401, 4.234, 15.147], [7.914, 7.921, 17.734], [7.036, 7.768, 21.648], [3.795, 9.509, 17.464], [4.373, 6.016, 22.749], [3.227, 0.768, 23.172], [9.539, 0.913, 19.55], [5.669, 7.766, 23.12], [1.036, 6.502, 17.373], [0.372, 6.02, 21.162], [5.621, 9.52, 21.164], [8.965, 9.785, 17.821], [0.417, 4.268, 23.117], [8.146, 2.518, 21.359], [8.149, 6.018, 21.357], [5.191, 2.642, 19.03], [6.134, 2.99, 17.127], [6.771, 7.8, 19.53], [5.547, 7.236, 14.957], [5.397, 5.991, 19.06], [0.923, 1.857, 17.362], [1.522, 0.746, 19.548], [8.477, 4.268, 23.17], [0.221, 5.945, 19.085], [5.618, 2.519, 21.163], [3.228, 7.769, 23.171], [4.21, 0.777, 19.304], [4.115, 6.24, 17.401], [0.367, 2.517, 21.159], [9.622, 2.517, 22.747], [3.226, 4.269, 23.175], [8.732, 2.12, 17.344], [5.668, 4.267, 23.12], [9.625, 9.517, 22.75], [6.754, 0.807, 19.359], [9.621, 6.017, 22.747], [0.42, 0.769, 23.119], [10.095, 1.438, 15.869], [1.785, 4.268, 21.646], [2.898, 9.519, 21.36], [2.706, 0.692, 17.936], [5.621, 6.018, 21.162], [8.104, 8.106, 13.528], [1.516, 7.784, 19.527], [1.322, 4.221, 19.533], [8.479, 0.77, 23.174], [4.372, 9.518, 22.749], [7.035, 0.768, 21.649], [9.189, -0.04, 15.066], [0.047, 9.503, 19.085], [4.11, 6.09, 15.484], [6.846, 4.126, 19.4], [2.896, 2.519, 21.361], [2.899, 6.017, 21.36], [7.747, 4.18, 17.427], [5.668, 0.77, 23.121], [1.785, 0.767, 21.645], [2.735, 7.789, 17.873], [4.218, 7.755, 19.31], [8.147, 9.518, 21.366], [1.787, 7.768, 21.646], [9.509, 4.389, 18.484], [8.478, 7.765, 23.174], [0.419, 7.769, 23.118], [7.034, 4.268, 21.646], [6.94, 6.035, 17.57], [5.34, 9.491, 18.994], [0.099, 2.603, 19.059], [9.201, 7.588, 16.111], [1.316, 9.5, 17.462], [9.276, 8.756, 14.769], [2.379, 9.506, 14.734], [2.492, 7.312, 15.605], [3.746, 2.256, 17.27], [7.879, 8.562, 11.387], [8.314, 4.53, 15.48], [0.547, 6.999, 15.707], [0.232, 5.559, 14.799], [1.108, 2.483, 13.617], [3.829, 5.698, 12.357], [6.335, 8.255, 13.878], [9.49, 7.614, 19.048], [8.208, 0.755, 18.409], [1.323, 1.154, 14.723], [10.155, 3.028, 14.535], [0.476, 8.392, 14.512], [4.783, 2.772, 15.96]]}, "run_times": ["melt and quench of 2 cells with the learned potential PET-MAD, 64 runs (163 atoms): 2,264 to 5,360 s each on 4 vCPUs (AMD EPYC, Intel Xeon).", "r²SCAN relaxation, 128 runs (163 atoms): 98 to 851 s each on 16 vCPUs (AMD EPYC, Intel Xeon).", "HSE06 single point, 4 runs (163 atoms): 408 to 839 s each on 16 vCPUs (AMD EPYC, Intel Xeon)."]}